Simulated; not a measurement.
{"formula": "K2Mn3Se4", "space_group": "Ibam", "property": "relaxed structure and formation energy", "method": {"name": "r²SCAN+rVV10", "program": "dft"}, "notes": ["A learned potential took the relaxation's first steps, and DFT finished it. No distortion of lower symmetry was looked for, except any that an order of spins or orbitals brings, so the crystal may be unstable against one.", "The hull is built from a list of measured and predicted phases of these elements, in the same method. Most of those were relaxed by a learned potential and then loosely by DFT, which in a few left the potential's cell as it was.", "In our tests the cohesive energies of 22 transition metals missed by 0.4 eV per atom on average, and a compound carries its elements' errors in proportion.", "A label such as Mn1 counts that element's sites, in the structure's order.", "The formation energy is relative to bcc K, antiferromagnetic δ-Mn (lower in r²SCAN+rVV10 than its usual form) and trigonal Se.", "Without a U, the gap in r²SCAN+rVV10 of a compound with moments on an open d shell can be several times too narrow.", "r²SCAN+rVV10 can choose the wrong magnetic order, or give one to a crystal that really has none."], "values": {"formation_energy_eV_per_atom": -1.179, "energy_above_hull_meV_per_atom": 0, "cohesive_energy_eV_per_atom": 3.74, "band_gap_eV": 2.11, "gap_is_direct": false, "least_direct_gap_eV": 2.2, "density_g_per_cm3": 4.0, "volume_Å3_per_atom": 25.75, "magnetic_order": "antiferromagnetic", "kind_of_order_is_decided_in_this_method": true, "net_moment_μB_per_formula_unit": 0.0, "dimensions_of_bonding": 3, "is_polar": false, "nearest_neighbours_Å": {"Mn–Se": 2.51, "K–Se": 3.43}, "neighbours": {"K": "8 Se at 3.43 to 3.55 Å [KSe₈ cube]", "Mn1": "4 Se at 2.52 Å and 2 Mn at 2.99 Å [MnSe₄ tetrahedron, angles 107 to 114°]", "Mn2": "4 Se (2 at 2.51 and 2 at 2.52 Å) and 3 Mn (2 at 2.95 and 1 at 2.99 Å) [MnSe₄ tetrahedron, angles 106 to 120°]", "Se": "3 Mn (1 at 2.51 and 2 at 2.52 Å) and 4 K at 3.43 to 3.55 Å"}, "shortest_distances_of_other_pairs_Å": {"K–Mn": 3.94, "K–K": 3.98}, "lowest_mixture_of_other_formulas": [{"formula": "K2Mn2Se3", "space_group": "C2/c", "share_of_atoms": 0.778, "formation_energy_eV_per_atom": -1.187, "structure_is_by_analogy": true}, {"formula": "MnSe", "space_group": "P6_3/mmc", "share_of_atoms": 0.222, "formation_energy_eV_per_atom": -0.93, "structure_is_from": "the Materials Project"}], "energy_above_that_mixture_meV_per_atom": -49}, "structure": {"cell": {"a": 5.877, "b": 11.5, "c": 13.718}, "sites": [["K", "8j", 0.2375, 0.3766, 0], ["Mn", "4a", 0, 0, 0.25], ["Mn", "8g", 0, 0.2604, 0.25], ["Se", "16k", 0.2318, 0.1303, 0.141]], "relaxed_in": "r²SCAN+rVV10", "before_relaxation": {"source": "a guess, made by putting other elements into another crystal's structure, and relaxing or resizing it with learned potentials", "space_group": "Ibam", "cell": {"a": 6.119, "b": 11.669, "c": 14.009}, "sites": [["K", "8j", 0.237, 0.3781, 0], ["Mn", "4a", 0, 0, 0.25], ["Mn", "8g", 0, 0.2743, 0.25], ["Se", "16k", 0.222, 0.1322, 0.1413]]}}, "notes_on_the_results": {"notes": ["Through its 4 Se, Mn1 shares edges with 2 Mn, and corners with 4 Mn (Mn–Se–Mn 106°). Through its 4 Se, Mn2 shares edges with 3 Mn, and corners with 2 Mn (Mn–Se–Mn 106°). That count leaves out K.", "Another structure of this formula, one built by analogy with a form of K₂Mn₃S₄, in space group P2/c, is level with the crystal, and has nearly the same volume.", "The band gap is indirect, from the zone-boundary point k = (0.5, 0, 0.5) to the zone-boundary point k = (0, 0, 1). The least direct gap lies at the zone-boundary point k = (0, 0, 1). Here k is in the reciprocal axes of the conventional cell."], "on_the_method": {"known_error": "On compounds with a large volume per atom in our tests, it missed measured formation enthalpies by 0.06 eV per atom and volumes by 1.7% on average. Its competing phases and elements may have used any of our builds. Put on one zero, their energies agreed within 0.13 meV per atom in nine of ten, but about one magnetic run in fifty ended in another state."}}, "run_times": {"relaxation_and_ground_state": ["The learned potential PET-OMat, first guess at the structure, which DFT may not use (18 atoms): 13 s on 4 vCPUs (Intel Xeon).", "r²SCAN+rVV10 single point, 9 runs (18 atoms, 24 k-points, spin-polarised): from 22 s to 40 s (both of those: light settings) on 4 vCPUs (Intel Xeon), summing to 4.7 min.", "r²SCAN+rVV10 single point, 27 runs (spin-polarised): from 7 s (36 atoms, 12 k-points, light settings) to 55 s (36 atoms, 72 k-points, light settings) on 16 vCPUs, summing to 9.2 min.", "r²SCAN+rVV10 relaxation, 3 runs (18 atoms, 24 k-points, spin-polarised): from 12 s (5 steps) to 28 s (6 steps) on 16 vCPUs, summing to 64 s.", "r²SCAN+rVV10 single point with band energies, 2 runs (18 atoms, 128 k-points, spin-polarised): 69 s (bands at 35 k-points) and 1.8 min (bands at 58 k-points) on 16 vCPUs (Intel Xeon).", "Together these used 3.8 vCPU-hours."]}}